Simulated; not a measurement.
{"formula": "CsAu(IO3)4", "space_group": "C2", "property": "electric field gradients and quadrupole couplings", "method": {"name": "r²SCAN", "program": "dft", "known_error": "These runs use's own PAW data, which differ from the ground state's."}, "notes": ["The gradients are for atoms at rest. Vzz is the tensor's principal value of largest size. A coupling is the size of eQVzz/h, for the isotope's tabulated quadrupole moment Q (Stone, IAEA, INDC(NDS)-0833, 2021). A site's number counts its element's sites in the structure's order.", "Spin–orbit coupling is left out, which can move the gradients at and beside Au and I. In our tests it moved some heavy elements' by next to nothing, and Bi's in Bi₂Se₃ by over half.", "The remaining notes are on the crystal's structure and ground state.", "In our tests on compounds of Rh, Ir, Pd, Pt or Au with oxygen or a halogen, the gap in r²SCAN was typically 30 to 50% narrower than HSE06's, which may itself be too wide."], "caution": "Some of these results are doubtful; see the notes after them.", "values": {"sites": {"Cs": {"Vzz_1e21_V_per_m2": -3.92, "asymmetry": 0.66, "isotope": "133Cs", "quadrupole_coupling_size_MHz": 0.325, "highest_NQR_line_MHz": 0.067}, "Au": {"Vzz_1e21_V_per_m2": 12.9, "asymmetry": 0.24, "Vzz_axis": "along b", "isotope": "197Au", "quadrupole_coupling_size_MHz": 171, "highest_NQR_line_MHz": 86.3}, "I1": {"Vzz_1e21_V_per_m2": -58.3, "asymmetry": 0.47, "isotope": "127I", "quadrupole_coupling_size_MHz": 970, "highest_NQR_line_MHz": 280}, "I2": {"Vzz_1e21_V_per_m2": -55.5, "asymmetry": 0.29, "isotope": "127I", "quadrupole_coupling_size_MHz": 924, "highest_NQR_line_MHz": 273}, "O1": {"Vzz_1e21_V_per_m2": 15.1, "asymmetry": 0.1, "isotope": "17O", "quadrupole_coupling_size_MHz": 9.34, "highest_NQR_line_MHz": 2.8}, "O2": {"Vzz_1e21_V_per_m2": -15.0, "asymmetry": 0.86, "isotope": "17O", "quadrupole_coupling_size_MHz": 9.29, "highest_NQR_line_MHz": 2.51}, "O3": {"Vzz_1e21_V_per_m2": 13.8, "asymmetry": 0.93, "isotope": "17O", "quadrupole_coupling_size_MHz": 8.53, "highest_NQR_line_MHz": 2.28}, "O4": {"Vzz_1e21_V_per_m2": 14.6, "asymmetry": 0.25, "isotope": "17O", "quadrupole_coupling_size_MHz": 9.02, "highest_NQR_line_MHz": 2.67}, "O5": {"Vzz_1e21_V_per_m2": 14.2, "asymmetry": 0.05, "isotope": "17O", "quadrupole_coupling_size_MHz": 8.77, "highest_NQR_line_MHz": 2.63}, "O6": {"Vzz_1e21_V_per_m2": 15.1, "asymmetry": 0.23, "isotope": "17O", "quadrupole_coupling_size_MHz": 9.32, "highest_NQR_line_MHz": 2.77}}}, "structure": {"cell": {"a": 13.882, "b": 5.673, "c": 8.477, "beta": 108.63}, "sites": [["Cs", "2a", 0, -0.0013, 0], ["Au", "2b", 0, 0.8193, 0.5], ["I", "4c", 0.155, 0.5262, 0.349], ["I", "4c", 0.1788, 0.5765, 0.8308], ["O", "4c", 0.0334, 0.455, 0.2042], ["O", "4c", 0.0986, 0.8389, 0.7283], ["O", "4c", 0.1184, 0.8257, 0.4139], ["O", "4c", 0.1517, 0.3624, 0.5292], ["O", "4c", 0.202, 0.699, 0.0361], ["O", "4c", 0.2069, 0.1661, 0.2076]], "relaxed_in": "r²SCAN", "starting_structure": "a measured one from the Crystallography Open Database"}, "ground_state": {"method": "r²SCAN", "program": "dft", "energy_above_hull_meV_per_atom": 5, "magnetic_order": "none"}, "notes_on_the_results": {"notes": ["By Löwdin's projections in the DFT code, Au's d orbitals hold 8.98 electrons, and dxy + dx²−y² − (dxz + dyz)/2 − dz² is −0.73, with z along the axis of Vzz. These counts move charge from anions to cations, so they compare only between sites with like neighbours, and to about 0.03 electron. A positive imbalance makes Vzz more positive, but uneven p orbitals, which aren't counted, often outweigh it.", "The gradient at Au is less sure than the known error says. Those of linear gold(I) were 11 to 38% too small, and those of square-planar gold(III) up to 1.9 mm/s off, most of all where the measured one is near zero.", "Where the asymmetry is near 1, Vzz's sign and axis say little.", "The remaining notes are on the crystal's structure and ground state.", "The crystal lies 5 meV per atom above another structure of this formula, a measured one (COD 4336344) in space group P-1."]}, "run_times": {"this_property": ["r²SCAN single point with electric field gradients (18 atoms, 135 k-points): 58 s on 4 vCPUs (Intel Xeon).", "r²SCAN single point (18 atoms, 135 k-points): 21 s on 16 vCPUs (AMD EPYC).", "Together these used 9.5 vCPU-minutes."]}}